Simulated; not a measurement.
{"formula": "DyZn12", "space_group": "I4/mmm", "property": "surface energy and work function", "of": {"face": "(1 0 0)", "terminations": ["half a plane of Zn, with Zn at 0.63 Å and 4 Zn at 0.91 Å beneath it as cut", "half a plane of Zn, with DyZn4 at 1.27 Å beneath it as cut"]}, "method": {"name": "r²SCAN on a slab", "program": "our DFT code", "known_error": "In our r²SCAN tests, work functions were 0.2 eV too low on average and up to 0.7 (37 faces of 16 crystals), and five elements' mean surface energies within 21% of measurement; compounds' are untested."}, "notes": ["The surface stress is rough: in our test on one face of a metal, it went from 0.8 to 1.9 N/m with the mesh and the thickness.", "The cut leaves half of one plane on each side, and a face that ends in a whole plane can have very different values.", "The cut breaks 41.4 Zn–Zn (2.55 to 3.13 Å) and 16.8 Dy–Zn (3.10 to 3.35 Å) bonds per nm², for the two new faces together.", "The slab's two sides differ, so its energy and stress are their means, and any pair of numbers is in the order of the terminations.", "The slab is bare and stoichiometric. A learned potential (PET-OMat) chose its cut and starting positions, from which r²SCAN relaxed it, with its middle held. A reconstruction may have been missed, and no other thickness was tried.", "The remaining notes are on the crystal's structure and ground state.", "Dy is calculated as trivalent, with its 4f electrons held in the core, so their moment and levels are left out. Its PAW file is pslibrary's, regenerated with an added f projector that was set by agreement with VASP."], "caution": "Some of these results are doubtful; see the notes after them.", "values": {"mean_surface_energy_J_per_m2": 1.18, "work_function_eV": [4.41, 4.31], "mean_tensile_surface_stress_averaged_over_directions_N_per_m": 1.3, "outer_atoms_move_out_from_slab_middle_A": [{"Zn": -0.28}, {"Zn": -1.53}]}, "structure": {"cell": {"a": 8.745, "c": 5.115}, "sites": [["Dy", "2a", 0, 0, 0], ["Zn", "8f", 0.25, 0.25, 0.25], ["Zn", "8i", 0.3544, 0, 0], ["Zn", "8j", 0.2823, 0.5, 0]], "relaxed_in": "r²SCAN", "starting_structure": "a calculated one from the Materials Project", "slab": {"atoms": 78, "thickness_A": 13.1, "surface_cell": {"a": 8.75, "b": 10.23, "gamma": 90.0}}}, "ground_state": {"method": "r²SCAN", "program": "our DFT code", "energy_above_hull_meV_per_atom": 0, "magnetic_order_without_4f_moments": "none"}, "notes_on_the_results": {"notes": ["Relaxing forms new Zn–Zn bonds of 2.70 Å in place of severed ones.", "It moves Zn atoms by up to 1.9 Å, so the values are of a face that has rearranged, and may no longer end as it was cut.", "Another cut of this face gives 1.17 J/m², as the mean of its two sides."]}, "run_times": {"this_property": ["The learned potential PET-OMat, first guess at the structure, which DFT may not use (13 atoms): 8 s on 4 vCPUs (AMD EPYC).", "The learned potential PET-OMat, screening and relaxations of candidate slabs, 3 runs (at most 112 atoms): from 1.7 min (1 face) to 4.4 min (12 faces) on 16 vCPUs, summing to 7.9 min.", "Our DFT code, r²SCAN relaxation in a fixed cell, 8 runs (cell with vacuum): from 46 s (39 atoms, 36 k-points, 5 steps) to 3.9 min (78 atoms, 20 k-points, 5 steps) on 16 vCPUs, summing to 14 min.", "Our DFT code, r²SCAN single point, 15 runs: from 12 s (13 atoms, 11×11×11 k-mesh) to 4.1 min (39 atoms, 81 k-points, cell with vacuum) on 16 vCPUs, summing to 25 min.", "Together these used 13 vCPU-hours.", "These runs were for 8 cuts of its faces together."]}}